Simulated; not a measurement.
{"formula": "C15H15NO2", "space_group": "P-1", "property": "band gap", "method": {"name": "HSE06, without phonons or spin–orbit coupling, but for the values that name the coupling", "program": "dft", "known_error": ""}, "notes": ["HSE06's band edges were sought on its k-mesh, at points where the ground state's bands lie at or near their edges, and where its own levels pointed to a narrower gap. So a place that symmetry doesn't fix is usually taken from those bands, and is only rough.", "Coordinates of k are in the reciprocal axes of the conventional cell."], "values": {"band_gap_eV": 2.35, "gap_type": "indirect", "valence_top_at": "near k = (−0.33, 0.33, 0.17)", "conduction_bottom_at": "zone-boundary point k = (0, 0.5, 0.5)", "least_direct_gap_eV": 2.39, "least_direct_gap_at": "zone-boundary point k = (0, 0.5, 0.5)", "band_gap_with_spin_orbit_eV": 2.35}, "structure": {"cell": {"a": 7.467, "b": 8.308, "c": 10.453, "alpha": 80.01, "beta": 75.6, "gamma": 63.94}, "sites": [["C", "2i", 0.1179, 0.1302, 0.1839], ["C", "2i", 0.185, 0.9317, 0.2134], ["C", "2i", 0.1913, 0.8251, 0.1218], ["C", "2i", 0.2103, 0.209, 0.5897], ["C", "2i", 0.211, 0.3192, 0.6811], ["C", "2i", 0.2409, 0.8475, 0.3348], ["C", "2i", 0.243, 0.5309, 0.05], ["C", "2i", 0.2458, 0.6411, 0.148], ["C", "2i", 0.2857, 0.2441, 0.7953], ["C", "2i", 0.2866, 0.0184, 0.6259], ["C", "2i", 0.2965, 0.5623, 0.2706], ["C", "2i", 0.2963, 0.6634, 0.3626], ["C", "2i", 0.2967, 0.8999, 0.541], ["C", "2i", 0.3555, 0.9471, 0.747], ["C", "2i", 0.3561, 0.058, 0.8294], ["H", "2i", 0.0256, 0.7938, 0.7514], ["H", "2i", 0.0574, 0.5389, 0.5851], ["H", "2i", 0.0964, 0.1688, 0.0819], ["H", "2i", 0.1043, 0.5077, 0.0777], ["H", "2i", 0.1502, 0.8888, 0.0273], ["H", "2i", 0.1863, 0.0922, 0.4073], ["H", "2i", 0.2284, 0.1753, 0.1984], ["H", "2i", 0.2482, 0.5973, 0.9502], ["H", "2i", 0.2891, 0.3321, 0.8592], ["H", "2i", 0.3285, 0.4216, 0.2971], ["H", "2i", 0.3322, 0.5987, 0.4578], ["H", "2i", 0.3558, 0.7569, 0.5705], ["H", "2i", 0.3719, 0.3992, 0.0465], ["H", "2i", 0.4071, 0.8037, 0.7725], ["H", "2i", 0.4109, 0.0036, 0.9212], ["O", "2i", 0.1415, 0.4985, 0.6532], ["O", "2i", 0.1466, 0.2788, 0.4814], ["N", "2i", 0.2375, 0.9541, 0.4263]], "relaxed_in": "r²SCAN+rVV10", "starting_structure": "a measured one from the Crystallography Open Database"}, "ground_state": {"method": "r²SCAN+rVV10", "program": "dft", "energy_above_hull_meV_per_atom": 159, "band_gap_eV": 1.71, "magnetic_order": "none"}, "notes_on_the_results": {"notes": ["Spin–orbit coupling doesn't change the gap in r²SCAN on this structure, and so is taken not to change HSE06's."]}, "run_times": {"this_property": ["HSE06 single point with band energies (66 atoms, 18 k-points, bands at 7 k-points): 84 s on 32 vCPUs (Intel Xeon).", "r²SCAN single point, 2 runs (66 atoms): 6 s (18 k-points) and 34 s (75 k-points) on 16 vCPUs (Intel Xeon).", "r²SCAN single point with band energies, 2 runs (66 atoms, 18 k-points): 8 s (bands at 38 k-points) and 28 s (bands at 94 k-points) on 16 vCPUs.", "r²SCAN+SOC single point with band energies (66 atoms, 18 k-points, with a search for the band edges over many further k-points): 17 s on 16 vCPUs (AMD EPYC).", "Together these used 70 vCPU-minutes.", "Of these, the runs added for a study of the band edges with spin–orbit coupling (methods run: r²SCAN, r²SCAN+SOC) used 25 vCPU-minutes.", "A calculation may also rest on runs that weren't added for it."]}}